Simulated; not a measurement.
{"material": "amorphous Sc₀.₇Hf₀.₃O₁N₀.₄₃ on 4H-SiC", "family": "amorphous insulators on GaN and silicon carbide", "design": {"channel": "4H-SiC", "host": "Sc", "guest": "Hf", "share": 0.3, "nitrogen": 0.3}, "what": "one cell of amorphous Sc₀.₇Hf₀.₃O₁N₀.₄₃", "formula": "Hf13Sc31N19O44", "method": "Quenched from the melt with the learned potential PET-MAD, which also gave the vibrations, and relaxed with its cell in r²SCAN (our DFT code). The gap with vibrations is from one snapshot, so its difference from the gap at rest is noisy. A gap is at Γ. It passes over one filled level for every 20 anions, and up to as many empty ones that are spread over fewer than ten atoms. Our DFT code is version 0.2.0, and VASP is version 6.6.1, in our patched build r10. PET-MAD gives forces in two ways, as the gradient of its energy and by a quicker direct prediction, which needn't agree with it. This cell was quenched with the gradient, and the glasses in the method's own check against measurements with the direct forces. The optical permittivity is from r²SCAN in VASP.", "check_against_measurements": {"summary": "Barriers for holes were compared with 18 photoemission values from three groups, mostly of simple oxides on GaN. A change of insulator within one group's values was 0.63 eV off, against 1.03 eV for predicting no change, but among the metal oxides alone it was hardly better than predicting no change. Barriers for electrons failed the same check (1.6 eV off, no better than no change), and oxynitrides, the interface's own dipole and the other properties are unchecked.", "properties": {"barrier for holes": {"bar": "missed, with an error in a change of 0.63 eV, where 0.5 was allowed and predicting no change gives 1.03", "least_change_taken_as_resolved": "0.65 eV"}}, "failed": {"barrier for electrons": "an error in a change of 1.63 eV, against a bar of 0.50 and 1.60 for predicting no change"}}, "known_limit": "Against 12 measured cases on GaN and SiC, ten of this method's conduction edges were within about 0.8 eV, as often high as low. MgO's was about 3 eV too low, and that of an oxide of Al and Ti 1.5 eV too high. So a change in the barrier for electrons between insulators was no better than predicting none.", "caveats": ["By our own rule, a cell is partly crystallised if its cations' strongest Bragg peak is over half a perfect crystal's. Glassy ones have 0.15 to 0.4 of it, and some lie between.", "The hybrid's gaps of these glasses can miss those of real films by about 2 eV either way. Silica's is 9.9 eV against a measured 8.9 (Afanas'ev and Stesmans, 2000), and MgO's barriers on GaN are 2.3 eV for holes and 0.1 for electrons, against a measured 1.2 and 2.8 (Supardan and colleagues, 2019)."], "quench_ps": 14.4, "partly_crystallised": false, "density_g_cm3": 5.549, "optical_permittivity_zz": 5.057, "gap_ev": {"r2scan": 2.974, "hse06": 3.814, "dielectric_dependent_pbe0": 4.152, "dielectric_dependent_pbe0_with_vibrations": 4.006}, "cations": {"Hf": {"anions_around": 5.538, "median_bond_angstrom": 2.078}, "Sc": {"anions_around": 5.71, "median_bond_angstrom": 2.137}}, "largest_force_left_ev_angstrom": 0.059, "structure_from_learned_potential": {"lattice_angstrom": [[11.179, 0.0, 0.0], [0.0, 11.179, 0.0], [0.0, 0.0, 11.179]], "sites_fractional": [["O", 0.1059, 0.1124, 0.4507], ["O", 0.7758, 0.5323, 0.9733], ["N", 0.7705, 0.5716, 0.292], ["Sc", 0.6949, 0.6102, 0.1176], ["N", 0.0379, 0.6339, 0.0348], ["N", 0.3604, 0.0633, 0.3551], ["Sc", 0.773, 0.1135, 0.3353], ["Sc", 0.2084, 0.7211, 0.4059], ["Sc", 0.7371, 0.8174, 0.5705], ["O", 0.8945, 0.9938, 0.4156], ["Sc", 0.6688, 0.4763, 0.6549], ["O", 0.8334, 0.7756, 0.8814], ["N", 0.4321, 0.9232, 0.0784], ["Sc", 0.1966, 0.7778, 0.6827], ["Sc", 0.9735, 0.035, 0.5809], ["O", 0.599, 0.0512, 0.7778], ["Hf", 0.5921, 0.866, 0.144], ["Sc", 0.7935, 0.2373, 0.5872], ["O", 0.5524, 0.7028, 0.2298], ["O", 0.9347, 0.9827, 0.9449], ["Hf", 0.7307, 0.9299, 0.8234], ["Hf", 0.5337, 0.0225, 0.4152], ["Sc", 0.8491, 0.4115, 0.358], ["O", 0.2648, 0.5548, 0.3338], ["N", 0.959, 0.2133, 0.6607], ["N", 0.8467, 0.9417, 0.6837], ["Sc", 0.1104, 0.4652, 0.2794], ["O", 0.6854, 0.2813, 0.0219], ["O", 0.3264, 0.7674, 0.2726], ["N", 0.6323, 0.9972, 0.2678], ["Hf", 0.6304, 0.6377, 0.3802], ["O", 0.0008, 0.4536, 0.4588], ["O", 0.8841, 0.7111, 0.5142], ["O", 0.1916, 0.8897, 0.0908], ["Sc", 0.3921, 0.613, 0.2121], ["N", 0.1262, 0.9543, 0.6428], ["Hf", 0.1789, 0.5216, 0.9929], ["N", 0.1547, 0.1757, 0.8974], ["O", 0.5853, 0.6983, 0.9936], ["Hf", 0.8526, 0.2657, 0.1147], ["N", 0.6413, 0.1562, 0.485], ["O", 0.7153, 0.2908, 0.2572], ["O", 0.4981, 0.513, 0.3793], ["Sc", 0.5193, 0.1945, 0.6858], ["Sc", 0.1028, 0.7449, 0.1516], ["Hf", 0.4713, 0.656, 0.6694], ["Hf", 0.3035, 0.2087, 0.2553], ["N", 0.8937, 0.1028, 0.1802], ["O", 0.0322, 0.7038, 0.7541], ["O", 0.208, 0.3278, 0.3743], ["Sc", 0.3076, 0.9357, 0.2202], ["O", 0.451, 0.3065, 0.3047], ["Sc", 0.7555, 0.3712, 0.8846], ["Sc", 0.0679, 0.2867, 0.5116], ["O", 0.3127, 0.8221, 0.5408], ["O", 0.3938, 0.9745, 0.8551], ["O", 0.5625, 0.8985, 0.5371], ["Sc", 0.3454, 0.4436, 0.4517], ["N", 0.1672, 0.9115, 0.8683], ["O", 0.7272, 0.4015, 0.501], ["O", 0.1386, 0.6611, 0.5564], ["O", 0.6873, 0.3036, 0.7275], ["Sc", 0.4497, 0.5621, 0.951], ["Hf", 0.0477, 0.2899, 0.8037], ["O", 0.6228, 0.6373, 0.5642], ["O", 0.1743, 0.3298, 0.6611], ["O", 0.1589, 0.9009, 0.3596], ["O", 0.3628, 0.7554, 0.7785], ["Sc", 0.4978, 0.0706, 0.9667], ["O", 0.9737, 0.8697, 0.2067], ["Hf", 0.3136, 0.8355, 0.9568], ["Sc", 0.5516, 0.3141, 0.144], ["O", 0.1666, 0.1, 0.189], ["O", 0.8139, 0.5342, 0.7403], ["Sc", 0.8739, 0.7348, 0.3217], ["O", 0.2014, 0.402, 0.1254], ["N", 0.4667, 0.3388, 0.5722], ["O", 0.0559, 0.4653, 0.8547], ["Sc", 0.4839, 0.9214, 0.7016], ["Sc", 0.3049, 0.2768, 0.9638], ["O", 0.6737, 0.969, 0.0052], ["N", 0.3983, 0.2215, 0.815], ["Sc", 0.6875, 0.6637, 0.8523], ["N", 0.6239, 0.8041, 0.7456], ["Sc", 0.8447, 0.9375, 0.0916], ["O", 0.7167, 0.7937, 0.3928], ["O", 0.9052, 0.2894, 0.9379], ["O", 0.7651, 0.7801, 0.1461], ["O", 0.9522, 0.3785, 0.2106], ["O", 0.5201, 0.4878, 0.1045], ["Sc", 0.1022, 0.0299, 0.0008], ["Hf", 0.5756, 0.3213, 0.4332], ["Sc", 0.2553, 0.0672, 0.7773], ["Hf", 0.2463, 0.9913, 0.5039], ["O", 0.3492, 0.5456, 0.6049], ["Hf", 0.0307, 0.0234, 0.2979], ["N", 0.3151, 0.4482, 0.891], ["Sc", 0.9827, 0.5996, 0.5971], ["O", 0.379, 0.0587, 0.6195], ["N", 0.3074, 0.6562, 0.0388], ["O", 0.8867, 0.2384, 0.4299], ["Sc", 0.3398, 0.3888, 0.7208], ["Sc", 0.9897, 0.8743, 0.803], ["O", 0.0563, 0.6556, 0.3027], ["Sc", 0.94, 0.6076, 0.8895], ["N", 0.5482, 0.5448, 0.7842], ["N", 0.4128, 0.1993, 0.0933]]}, "structure_after_r2scan": {"lattice_angstrom": [[11.115, -0.268, -0.066], [-0.268, 11.202, -0.152], [-0.066, -0.152, 11.266]], "sites_fractional": [["O", 0.1051, 0.114, 0.4511], ["O", 0.7767, 0.5321, 0.9671], ["N", 0.7602, 0.5638, 0.29], ["Sc", 0.691, 0.6004, 0.1131], ["N", 0.0472, 0.65, 0.023], ["N", 0.3616, 0.0607, 0.3577], ["Sc", 0.7691, 0.1018, 0.3349], ["Sc", 0.1945, 0.7229, 0.408], ["Sc", 0.7366, 0.8094, 0.5726], ["O", 0.8916, 0.9886, 0.4122], ["Sc", 0.6596, 0.4741, 0.6549], ["O", 0.8358, 0.7867, 0.8927], ["N", 0.4383, 0.9176, 0.081], ["Sc", 0.195, 0.7831, 0.6771], ["Sc", 0.971, 0.0357, 0.5785], ["O", 0.6099, 0.0564, 0.7839], ["Hf", 0.5947, 0.8577, 0.1509], ["Sc", 0.7954, 0.2408, 0.5888], ["O", 0.5356, 0.7004, 0.2302], ["O", 0.9417, 0.9912, 0.9393], ["Hf", 0.7378, 0.9381, 0.825], ["Hf", 0.5271, 0.0089, 0.4319], ["Sc", 0.8454, 0.4076, 0.3562], ["O", 0.2576, 0.5611, 0.3606], ["N", 0.9603, 0.2147, 0.6625], ["N", 0.8477, 0.9397, 0.6818], ["Sc", 0.1072, 0.4707, 0.2915], ["O", 0.6864, 0.2732, 0.0242], ["O", 0.29, 0.7532, 0.2498], ["N", 0.6188, 0.9866, 0.2829], ["Hf", 0.6215, 0.6351, 0.3745], ["O", 0.9992, 0.4514, 0.4601], ["O", 0.8827, 0.7123, 0.5102], ["O", 0.1957, 0.8938, 0.0847], ["Sc", 0.3699, 0.598, 0.2136], ["N", 0.1247, 0.9608, 0.6424], ["Hf", 0.1808, 0.533, 0.9882], ["N", 0.1618, 0.1785, 0.8945], ["O", 0.592, 0.6939, 0.9951], ["Hf", 0.8533, 0.2525, 0.1161], ["N", 0.6383, 0.1495, 0.4951], ["O", 0.717, 0.2788, 0.2603], ["O", 0.4815, 0.5156, 0.3664], ["Sc", 0.5254, 0.1964, 0.6876], ["Sc", 0.1067, 0.7495, 0.157], ["Hf", 0.4758, 0.6643, 0.6663], ["Hf", 0.3081, 0.201, 0.261], ["N", 0.8876, 0.0913, 0.1813], ["O", 0.0279, 0.7114, 0.7506], ["O", 0.2111, 0.3248, 0.3706], ["Sc", 0.3115, 0.9283, 0.2176], ["O", 0.4574, 0.3034, 0.3053], ["Sc", 0.7639, 0.3632, 0.8916], ["Sc", 0.0673, 0.2877, 0.511], ["O", 0.2992, 0.8291, 0.5279], ["O", 0.3998, 0.9853, 0.8629], ["O", 0.553, 0.8782, 0.5451], ["Sc", 0.3465, 0.4442, 0.4563], ["N", 0.1717, 0.9177, 0.8632], ["O", 0.73, 0.3988, 0.5029], ["O", 0.1301, 0.6617, 0.5582], ["O", 0.6932, 0.3089, 0.7309], ["Sc", 0.454, 0.5609, 0.9504], ["Hf", 0.0585, 0.2934, 0.8014], ["O", 0.6201, 0.6322, 0.5588], ["O", 0.1793, 0.3312, 0.6597], ["O", 0.1538, 0.9032, 0.356], ["O", 0.3653, 0.7724, 0.7637], ["Sc", 0.5108, 0.0632, 0.9858], ["O", 0.9755, 0.8668, 0.2026], ["Hf", 0.3146, 0.839, 0.9513], ["Sc", 0.5561, 0.3139, 0.1476], ["O", 0.1634, 0.1019, 0.1872], ["O", 0.8101, 0.5542, 0.7305], ["Sc", 0.8705, 0.7345, 0.3221], ["O", 0.217, 0.4652, 0.1461], ["N", 0.4805, 0.3462, 0.5752], ["O", 0.047, 0.4688, 0.85], ["Sc", 0.4884, 0.9255, 0.7121], ["Sc", 0.3197, 0.2741, 0.9546], ["O", 0.68, 0.9638, 0.0133], ["N", 0.4016, 0.2309, 0.8043], ["Sc", 0.6913, 0.6676, 0.8517], ["N", 0.6269, 0.8065, 0.7507], ["Sc", 0.8532, 0.917, 0.0771], ["O", 0.7142, 0.7907, 0.3936], ["O", 0.9108, 0.2826, 0.9442], ["O", 0.7634, 0.7733, 0.1527], ["O", 0.9541, 0.3716, 0.2133], ["O", 0.5227, 0.4809, 0.0985], ["Sc", 0.1099, 0.0359, 0.9999], ["Hf", 0.5788, 0.3089, 0.4355], ["Sc", 0.2584, 0.0671, 0.7753], ["Hf", 0.241, 0.995, 0.5009], ["O", 0.3482, 0.5487, 0.6064], ["Hf", 0.027, 0.023, 0.296], ["N", 0.3092, 0.4422, 0.8925], ["Sc", 0.9698, 0.6011, 0.5989], ["O", 0.3887, 0.0539, 0.618], ["N", 0.3176, 0.6626, 0.0175], ["O", 0.8854, 0.2338, 0.433], ["Sc", 0.3495, 0.3964, 0.7211], ["Sc", 0.9943, 0.8824, 0.7978], ["O", 0.0452, 0.6514, 0.3], ["Sc", 0.942, 0.6146, 0.8848], ["N", 0.5404, 0.5497, 0.7796], ["N", 0.4148, 0.1944, 0.0953]]}, "run_times": ["r²SCAN and HSE06 on the channel's crystal in our DFT code (8 atoms): 8 s on 16 vCPUs (Intel Xeon).", "melt and quench of the insulator on the channel with PET-MAD, 10 runs (276 atoms): 766 to 2,178 s each on 16 vCPUs (AMD EPYC, Intel Xeon).", "r²SCAN relaxation of the stack in our DFT code, 10 runs (372 atoms): 337 to 952 s each on 16 vCPUs (Intel Xeon).", "melt, quench and vibrations of the glass with PET-MAD, on its energy's gradient, 6 runs (107 atoms): 3,711 to 3,853 s each on 4 vCPUs (AMD EPYC).", "r²SCAN relaxation of the glass in our DFT code, 6 runs (107 atoms): 120 to 428 s each on 16 vCPUs (AMD EPYC, Intel Xeon).", "levels of the glass in our DFT code, once with HSE06 and twice with dielectric-dependent PBE0, 6 runs (107 atoms): 414 to 882 s each on 16 vCPUs (AMD EPYC, Intel Xeon)."]}